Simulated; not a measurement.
{"formula": "BaErAgS3", "space_group": "C2/m", "property": "electronic permittivity and Born charges", "method": {"name": "HSE06 perturbation theory, with the ions held, on the structure from r²SCAN", "program": "our DFT code", "known_error": "In our tests of HSE06 on 19 crystals without moments, the electronic permittivity was typically 2% from the measured one, and at worst 35% too low, but no tested crystal had 4f in the core."}, "notes": ["The indices and the reflectance, at normal incidence, hold well below the gap and above the vibrations, and the polarisability is by Clausius and Mossotti's relation. A single permittivity is a mean over directions, and the single index and the reflectance follow from the mean electronic permittivity. The principal indices are listed lowest first, and the birefringence is their spread.", "Tensors have x along a and y in the plane of a and b, and a Born tensor is that of the atom at its site's listed position, with a row for each direction of the field. An element's sites are numbered in the structure's order.", "The structure's stability wasn't tested in HSE06.", "The remaining notes are on the crystal's structure and ground state.", "Er is calculated as trivalent, with its 4f electrons held in the core, so their moment and levels are left out. Its PAW file is pslibrary's, regenerated with an added f projector that was set by agreement with VASP.", "r²SCAN puts Cu's and Ag's filled d levels too high, so such a compound's gap is typically 0.6 to 1.1 eV too narrow, and can close."], "caution": "Some of these results are doubtful; see the notes after them.", "structure": {"cell": {"a": 17.442, "b": 4.03, "c": 8.553, "beta": 102.87}, "sites": [["Ag", "4i", 0.0188, 0, 0.7104], ["Ba", "4i", 0.3642, 0, 0.9296], ["Er", "4i", 0.3363, 0, 0.4198], ["S", "2a", 0, 0, 0], ["S", "2d", 0, 0.5, 0.5], ["S", "4i", 0.1748, 0, 0.3707], ["S", "4i", 0.1763, 0, 0.7997]], "relaxed_in": "r²SCAN", "starting_structure": "a measured one from the Crystallography Open Database"}, "values": {"electronic_permittivity": 5.68, "refractive_index": 2.38, "principal_refractive_indices": [2.369, 2.388, 2.392], "birefringence": 0.024, "reflectance_below_the_gap": 0.167, "electronic_polarisability_Å3_per_formula_unit": 21.3, "electronic_permittivity_tensor": [[5.66, 0, -0.05], [0, 5.72, 0], [-0.05, 0, 5.65]], "born_charges_e": [{"site": "Ag", "mean": 1.19, "tensor": [[1.07, 0, 0.01], [0, 1.07, 0], [-0.06, 0, 1.42]]}, {"site": "Ba", "mean": 2.75, "tensor": [[2.64, 0, 0.28], [0, 2.68, 0], [0.21, 0, 2.93]]}, {"site": "Er", "mean": 3.74, "tensor": [[4.08, 0, -0.33], [0, 4.31, 0], [-0.06, 0, 2.81]]}, {"site": "S1", "mean": -2.38, "tensor": [[-2.61, 0, -0.03], [0, -2.18, 0], [-0.06, 0, -2.36]]}, {"site": "S2", "mean": -2.56, "tensor": [[-3.34, 0, -0.51], [0, -2.47, 0], [-0.42, 0, -1.88]]}, {"site": "S3", "mean": -2.61, "tensor": [[-2.59, 0, 0.17], [0, -2.83, 0], [0.04, 0, -2.4]]}, {"site": "S4", "mean": -2.59, "tensor": [[-2.22, 0, 0.14], [0, -2.9, 0], [0.12, 0, -2.63]]}]}, "ground_state": {"method": "r²SCAN", "program": "our DFT code", "energy_above_hull_meV_per_atom": 11, "magnetic_order_without_4f_moments": "none"}, "notes_on_the_results": {"notes": ["The field's k-mesh was a little too coarse. So HSE06's response is corrected by two thirds of the change that r²SCAN shows from that mesh to a converged one, since HSE06's electronic permittivity changed by about that share in our tests. Uncorrected, the mean electronic permittivity is 5.61.", "Where the gap without exact exchange is narrow or closed, as it is here, HSE06's electronic permittivity can be far off."]}, "run_times": {"this_property": ["Our DFT code, HSE06 single point (12 atoms, 36 k-points): 1.7 min on 16 vCPUs (AMD EPYC).", "Our DFT code, HSE06 DFPT permittivity and Born charges with their ground state (12 atoms, 36 k-points): 12 min on 32 vCPUs (AMD EPYC).", "Our DFT code, r²SCAN DFPT permittivity and Born charges with their ground state, 2 runs (12 atoms): 59 s (36 k-points) and 7.3 min (96 k-points, 8×8×8 k-mesh for the field's response in a reduced basis, 10×10×10 k-mesh for the sum of the electric susceptibility) on 16 vCPUs (AMD EPYC).", "Together these used 9.1 vCPU-hours."]}}